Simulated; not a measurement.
{"formula": "K3La3HfS8", "space_group": "R-3m", "property": "Bader charges", "method": {"name": "r²SCAN+rVV10, with Bader's analysis of the density", "program": "our DFT code", "known_error": "In our tests on over 100 crystals, our DFT code's and VASP's mean charges of an element differed by 0.01 e in the median, and by about 0.3 e at most, in perchlorates, where our DFT code's match a calculation with all the electrons."}, "notes": ["A Bader charge is not an oxidation state: in a salt it's usually smaller, and in an alloy it also counts how the atoms share the space.", "Our own script averages the atoms' charges, and gives any maximum of the density on a bond between two like atoms of a non-metal or metalloid to those atoms.", "The values leave out spin–orbit coupling.", "The remaining notes are on the crystal's structure and ground state.", "The gap in r²SCAN+rVV10 is typically 20 to 30% too narrow, by our tests."], "values": {"mean_charges_e": {"K": 0.82, "La": 1.92, "Hf": 2.28, "S": -1.31}, "mean_basin_volumes_Å3": {"K": 21.6, "La": 21.5, "Hf": 12.7, "S": 34.7}}, "structure": {"cell": {"a": 8.288, "c": 22.039}, "sites": [["K", "9d", 0.5, 0, 0.5], ["La", "9e", 0.5, 0, 0], ["Hf", "3a", 0, 0, 0], ["S", "6c", 0, 0, 0.262], ["S", "18h", 0.1501, 0.8499, 0.0653]], "relaxed_in": "r²SCAN+rVV10", "starting_structure": "a calculated one from the Alexandria database"}, "ground_state": {"method": "r²SCAN+rVV10", "program": "our DFT code", "energy_above_hull_meV_per_atom": 32, "magnetic_order": "none"}, "notes_on_the_results": {"notes": ["The basins leave out 4% of the cell, where the density is under 0.001 electrons per bohr³."]}, "run_times": {"this_property": ["Our DFT code, r²SCAN+rVV10 single point with Bader charges (15 atoms, 108 k-points): 40 s on 4 vCPUs (Intel Xeon)."]}}